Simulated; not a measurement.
{"formula": "Sr3CdIrO6", "space_group": "R-3c", "property": "shifts of the vibrations at Γ with pressure", "method": {"name": "harmonic modes at Γ, from force constants by displacements in r²SCAN, in cells with 1% less and more volume, with the shape and atoms relaxed, in the same magnetic order", "program": "The DFT code, with our own scripts for the modes and their slopes", "known_error": "We haven't tested a magnet's slopes against measurement, but in 14 insulators without moments, half of 62 measured slopes, all under 10 cm⁻¹ per GPa, were met within 0.4."}, "notes": ["A Grüneisen parameter is −d ln ν/d ln V, and a slope is that times the frequency over the bulk modulus, both at zero pressure and 0 K.", "In our tests, two codes' Grüneisen parameters differed by up to 0.15 for lines above 170 cm⁻¹, and mostly by up to 0.4 for those from 90 to 150, and none under 90 was compared. For a line near 90 cm⁻¹ that pressure softens fast, they were −5.9 and −4.4.", "Polar modes are taken at their transverse frequencies.", "In our tests on 20 non-magnetic metals in r²SCAN, 1.5 times the k-points along each axis changed the highest line's Grüneisen parameter by 3% or less in 18, and by 10 and 14% in the other two.", "The magnetic order lowers the symmetry, and so splits some lines. Their means are given.", "The k-points can move a metal's low modes far: in our tests a denser mesh raised one by half in one metal, and made a large imaginary one real in another.", "The values leave out spin–orbit coupling.", "The remaining notes are on the crystal's structure and ground state.", "The ground state's two gaps alone don't show whether spin–orbit coupling has inverted the bands.", "The magnetic orders were compared without spin–orbit coupling, which is strong on Ir, and can change which is lowest.", "r²SCAN can choose the wrong magnetic order, or give one to a crystal that really has none."], "caution": "The crystal's structure or ground state is in some doubt; see the notes after the results.", "values": {"highest_mode_slope_cm-1_per_GPa": 4.8, "highest_mode_gruneisen_parameter": 0.92, "least_gruneisen_parameter_of_modes_from_50_cm-1": 0.67, "modes": [{"frequency_cm-1": 84, "symmetry": "Eg", "allowed_in": "Raman", "gruneisen_parameter": 0.9, "slope_cm-1_per_GPa": 0.6, "kinetic_energy_and_motion": "Cd 80%"}, {"frequency_cm-1": 112, "symmetry": "Eu", "allowed_in": "infrared", "gruneisen_parameter": 1.6, "slope_cm-1_per_GPa": 1.6, "kinetic_energy_and_motion": "Cd 33%, Sr 32%, Ir 30%"}, {"frequency_cm-1": 113, "symmetry": "Eu", "allowed_in": "infrared", "gruneisen_parameter": 1.6, "slope_cm-1_per_GPa": 1.6, "kinetic_energy_and_motion": "Sr 57%, Cd 32%"}, {"frequency_cm-1": 117, "symmetry": "A2u", "allowed_in": "infrared", "gruneisen_parameter": 2.3, "slope_cm-1_per_GPa": 2.3, "kinetic_energy_and_motion": "Sr 67%, Ir 18%"}, {"frequency_cm-1": 117, "symmetry": "A2g", "allowed_in": "neither Raman nor infrared", "gruneisen_parameter": 2.2, "slope_cm-1_per_GPa": 2.2, "kinetic_energy_and_motion": "Sr 92%"}, {"frequency_cm-1": 117, "symmetry": "A1g", "allowed_in": "Raman", "gruneisen_parameter": 2.5, "slope_cm-1_per_GPa": 2.5, "kinetic_energy_and_motion": "Sr 99%"}, {"frequency_cm-1": 119, "symmetry": "Eg", "allowed_in": "Raman", "gruneisen_parameter": 2.3, "slope_cm-1_per_GPa": 2.4, "kinetic_energy_and_motion": "Sr 97%"}, {"frequency_cm-1": 125, "symmetry": "Eu", "allowed_in": "infrared", "gruneisen_parameter": 1.2, "slope_cm-1_per_GPa": 1.3, "kinetic_energy_and_motion": "Ir 58%, Sr 23%; shifts IrO₆ groups"}, {"frequency_cm-1": 132, "symmetry": "A2u", "allowed_in": "infrared", "gruneisen_parameter": 2.8, "slope_cm-1_per_GPa": 3.2, "kinetic_energy_and_motion": "Sr 86%"}, {"frequency_cm-1": 145, "symmetry": "A1u", "allowed_in": "neither Raman nor infrared", "gruneisen_parameter": 0.9, "slope_cm-1_per_GPa": 1.1, "kinetic_energy_and_motion": "Ir 47%, Sr 44%"}, {"frequency_cm-1": 153, "symmetry": "Eg", "allowed_in": "Raman", "gruneisen_parameter": 2.0, "slope_cm-1_per_GPa": 2.7, "kinetic_energy_and_motion": "Sr 94%"}, {"frequency_cm-1": 154, "symmetry": "A2g", "allowed_in": "neither Raman nor infrared", "gruneisen_parameter": 1.2, "slope_cm-1_per_GPa": 1.6, "kinetic_energy_and_motion": "Sr 62%, Cd 33%"}, {"frequency_cm-1": 158, "symmetry": "Eu", "allowed_in": "infrared", "gruneisen_parameter": 2.3, "slope_cm-1_per_GPa": 3.1, "kinetic_energy_and_motion": "Sr 64%, Ir 21%"}, {"frequency_cm-1": 177, "symmetry": "Eg", "allowed_in": "Raman", "gruneisen_parameter": 1.59, "slope_cm-1_per_GPa": 2.5, "kinetic_energy_and_motion": "Sr 93%"}, {"frequency_cm-1": 177, "symmetry": "A1u", "allowed_in": "neither Raman nor infrared", "gruneisen_parameter": 2.22, "slope_cm-1_per_GPa": 3.4, "kinetic_energy_and_motion": "Sr 56%, Ir 35%"}, {"frequency_cm-1": 180, "symmetry": "A2g", "allowed_in": "neither Raman nor infrared", "gruneisen_parameter": 1.0, "slope_cm-1_per_GPa": 1.6, "kinetic_energy_and_motion": "Cd 49%, Sr 43%"}, {"frequency_cm-1": 182, "symmetry": "Eu", "allowed_in": "infrared", "gruneisen_parameter": 2.29, "slope_cm-1_per_GPa": 3.6, "kinetic_energy_and_motion": "Sr 82%"}, {"frequency_cm-1": 203, "symmetry": "A2g", "allowed_in": "neither Raman nor infrared", "gruneisen_parameter": 3.03, "slope_cm-1_per_GPa": 5.3, "kinetic_energy_and_motion": "O 95%; turns IrO₆ groups"}, {"frequency_cm-1": 217, "symmetry": "A2u", "allowed_in": "infrared", "gruneisen_parameter": 1.37, "slope_cm-1_per_GPa": 2.6, "kinetic_energy_and_motion": "Cd 57%, Ir 28%"}, {"frequency_cm-1": 231, "symmetry": "A1g", "allowed_in": "Raman", "gruneisen_parameter": 2.65, "slope_cm-1_per_GPa": 5.3, "kinetic_energy_and_motion": "O 100%; turns IrO₆ groups"}, {"frequency_cm-1": 231, "symmetry": "Eg", "allowed_in": "Raman", "gruneisen_parameter": 2.45, "slope_cm-1_per_GPa": 4.9, "kinetic_energy_and_motion": "O 98%; turns IrO₆ groups"}, {"frequency_cm-1": 248, "symmetry": "Eg", "allowed_in": "Raman", "gruneisen_parameter": 2.27, "slope_cm-1_per_GPa": 4.9, "kinetic_energy_and_motion": "O 93%; turns IrO₆ groups"}, {"frequency_cm-1": 264, "symmetry": "A2u", "allowed_in": "infrared", "gruneisen_parameter": 1.77, "slope_cm-1_per_GPa": 4.1, "kinetic_energy_and_motion": "O 98%; bends IrO₆ groups"}, {"frequency_cm-1": 300, "symmetry": "A1u", "allowed_in": "neither Raman nor infrared", "gruneisen_parameter": 1.44, "slope_cm-1_per_GPa": 3.8, "kinetic_energy_and_motion": "O 99%; bends IrO₆ groups"}, {"frequency_cm-1": 319, "symmetry": "Eu", "allowed_in": "infrared", "gruneisen_parameter": 1.23, "slope_cm-1_per_GPa": 3.4, "kinetic_energy_and_motion": "O 94%; bends IrO₆ groups"}, {"frequency_cm-1": 323, "symmetry": "Eg", "allowed_in": "Raman", "gruneisen_parameter": 1.24, "slope_cm-1_per_GPa": 3.5, "kinetic_energy_and_motion": "O 99%; bends IrO₆ groups"}, {"frequency_cm-1": 327, "symmetry": "Eu", "allowed_in": "infrared", "gruneisen_parameter": 1.22, "slope_cm-1_per_GPa": 3.5, "kinetic_energy_and_motion": "O 94%; bends IrO₆ groups"}, {"frequency_cm-1": 348, "symmetry": "A2g", "allowed_in": "neither Raman nor infrared", "gruneisen_parameter": 1.14, "slope_cm-1_per_GPa": 3.5, "kinetic_energy_and_motion": "O 92%; bends IrO₆ groups"}, {"frequency_cm-1": 361, "symmetry": "Eu", "allowed_in": "infrared", "gruneisen_parameter": 1.15, "slope_cm-1_per_GPa": 3.6, "kinetic_energy_and_motion": "O 95%; bends IrO₆ groups"}, {"frequency_cm-1": 362, "symmetry": "Eg", "allowed_in": "Raman", "gruneisen_parameter": 1.13, "slope_cm-1_per_GPa": 3.6, "kinetic_energy_and_motion": "O 100%; bends IrO₆ groups"}, {"frequency_cm-1": 381, "symmetry": "Eu", "allowed_in": "infrared", "gruneisen_parameter": 1.17, "slope_cm-1_per_GPa": 3.9, "kinetic_energy_and_motion": "O 96%; bends IrO₆ groups"}, {"frequency_cm-1": 390, "symmetry": "A2u", "allowed_in": "infrared", "gruneisen_parameter": 0.98, "slope_cm-1_per_GPa": 3.3, "kinetic_energy_and_motion": "O 88%; bends IrO₆ groups"}, {"frequency_cm-1": 429, "symmetry": "A1g", "allowed_in": "Raman", "gruneisen_parameter": 1.02, "slope_cm-1_per_GPa": 3.8, "kinetic_energy_and_motion": "O 100%; bends IrO₆ groups"}, {"frequency_cm-1": 468, "symmetry": "A1u", "allowed_in": "neither Raman nor infrared", "gruneisen_parameter": 0.93, "slope_cm-1_per_GPa": 3.8, "kinetic_energy_and_motion": "O 92%; bends IrO₆ groups"}, {"frequency_cm-1": 478, "symmetry": "A2u", "allowed_in": "infrared", "gruneisen_parameter": 1.34, "slope_cm-1_per_GPa": 5.6, "kinetic_energy_and_motion": "O 84%; stretches Ir–O antisymmetrically"}, {"frequency_cm-1": 482, "symmetry": "Eu", "allowed_in": "infrared", "gruneisen_parameter": 1.28, "slope_cm-1_per_GPa": 5.4, "kinetic_energy_and_motion": "O 88%; stretches Ir–O antisymmetrically"}, {"frequency_cm-1": 513, "symmetry": "A1u", "allowed_in": "neither Raman nor infrared", "gruneisen_parameter": 1.21, "slope_cm-1_per_GPa": 5.4, "kinetic_energy_and_motion": "O 90%; stretches Ir–O antisymmetrically"}, {"frequency_cm-1": 515, "symmetry": "Eg", "allowed_in": "Raman", "gruneisen_parameter": 0.94, "slope_cm-1_per_GPa": 4.2, "kinetic_energy_and_motion": "O 100%; stretches Ir–O antisymmetrically"}, {"frequency_cm-1": 519, "symmetry": "A2g", "allowed_in": "neither Raman nor infrared", "gruneisen_parameter": 0.67, "slope_cm-1_per_GPa": 3.0, "kinetic_energy_and_motion": "O 99%; stretches Ir–O symmetrically"}, {"frequency_cm-1": 529, "symmetry": "Eu", "allowed_in": "infrared", "gruneisen_parameter": 1.15, "slope_cm-1_per_GPa": 5.3, "kinetic_energy_and_motion": "O 90%; stretches Ir–O antisymmetrically"}, {"frequency_cm-1": 546, "symmetry": "Eg", "allowed_in": "Raman", "gruneisen_parameter": 0.95, "slope_cm-1_per_GPa": 4.5, "kinetic_energy_and_motion": "O 99%; stretches Ir–O antisymmetrically"}, {"frequency_cm-1": 604, "symmetry": "A1g", "allowed_in": "Raman", "gruneisen_parameter": 0.92, "slope_cm-1_per_GPa": 4.8, "kinetic_energy_and_motion": "O 100%; stretches Ir–O symmetrically"}], "bulk_modulus_GPa": 115, "percent_change_of_axes_for_1_percent_of_volume": {"a": 0.37, "c": 0.27}}, "structure": {"cell": {"a": 9.629, "c": 11.688}, "sites": [["Sr", "18e", 0.3625, 0, 0.25], ["Cd", "6a", 0, 0, 0.25], ["Ir", "6b", 0, 0, 0], ["O", "36f", 0.0215, 0.1776, 0.3946]], "relaxed_in": "r²SCAN", "starting_structure": "a calculated one from the Materials Project"}, "ground_state": {"method": "r²SCAN", "program": "dft", "energy_above_hull_meV_per_atom": 0, "magnetic_order": "ferromagnetic", "kind_of_order_is_decided_in_this_method": false}, "notes_on_the_results": {"notes": ["A separate calculation of its harmonic spectrum, by frozen waves, found no imaginary mode at its own wavevectors.", "The remaining notes are on the crystal's structure and ground state.", "The magnetic order is undecided, since the lowest states are too close to rank with confidence.", "A distortion to a lower symmetry strains the crystal by up to 0.9% and shifts atoms by up to 0.04 Å, which is averaged out in the structure that is given.", "Without a U, the gap in r²SCAN of a compound with moments on an open d shell can be several times too narrow."]}, "run_times": {"this_property": ["r²SCAN relaxation in a fixed cell, 7 runs (22 atoms, 288 k-points, spin-polarised): from 61 s (1 step) to 2.7 min (5 steps) on 16 vCPUs (AMD EPYC), summing to 13 min.", "r²SCAN finite-difference Γ-point phonons with their ground state, 3 runs (22 atoms, 288 k-points, spin-polarised): 1.7 to 2.1 h each on 16 vCPUs (Intel Xeon), summing to 5.6 h.", "Together these used 93 vCPU-hours."]}}